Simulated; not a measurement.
{"step": "cyclo[CCH2CHCHCHCHCH2CH]* → cyclo[CCCH2CHCHCHCHCH2]* + H*", "face": "θ-CuAl₂(101)", "about": "Part of a network of reactions for the thermal atomic layer deposition of CuAl2 on itself. The slab was cut from the crystal at rev-vdW-DF2's lattice (a = 6.044, c = 4.870 Å), and is 6.3 Å thick, with its lowest 42% of atoms held and Al and Cu outermost. In rev-vdW-DF2 its surface energy is 20% above that of the lowest face that was tried, (001), at chemical potentials midway between those of the film's equilibria with its two neighbouring solids. In rev-vdW-DF2's tests of this slab with Cl, CO and an adatom, a finer k-mesh than the energies' moved an energy of adsorption by up to 0.03 eV (2.5%), a wider cell (where the site was the same) by 0.01 eV (1.1%), and more held layers by 0.11 eV (10.4%), where the percentages are of those energies' mean size. By rev-vdW-DF2's static energies this ending would take up more Al even at the film's Al-poor limit, so a lone fragment here binds to a face that would probably be partly covered. The film is taken to be this form of the crystal, though it may grow in another, or be amorphous.", "method": "Plane-wave PAW DFT in our DFT code. rev-vdW-DF2 made the structures and vibrations, from starts that learned potentials proposed, and r²SCAN+rVV10, optB88-vdW and RPBE are single points on those structures. optB88-vdW is close kin to rev-vdW-DF2, so their agreement shows little, and RPBE has no dispersion, so it binds large fragments too weakly. A star marks what is adsorbed. Each fragment is alone in its cell on a clean face, where a film that grows is crowded and rough. Energies are electronic, with no zero-point energy unless they say so. The slab is Al48Cu24, with its lowest 30 atoms held, in a cell of 1.41 nm² by 22.5 Å, with a dipole correction. Its k-mesh is 2×2 shifted for structures and 3×3 shifted for energies, which are extrapolated from a Gaussian smearing of 0.2 eV. Each energy had a search for lower electronic states. rev-vdW-DF2's also tested for a magnet, and the other methods have spin only where it found one. Wavenumbers are with the slab held still, so by the reduced mass the stretch of a bond to one of its atoms is too low, by up to about half where that atom is much the lighter. Reactants and products are each at their lowest found, and apart, from runs that aren't among those timed here. Atoms count as bonded within 1.22 times the sum of their covalent radii plus 0.1 Å, and hollows of different stacking aren't told apart.", "search": "The learned potential PET-MAD began 18 scans and 40 guesses with the bonds half made, and refined the lowest, which it also tried at 24 other places. Another learned potential climbed from 32 copies of the lowest tops. DFT tried 4 of the lowest paths, and a lower one may exist. Moves between sites and conformers are taken to be faster than the step. One calculator jumped between all these structures, which is the likely cause of any warning on its trajectory's energy.", "known_errors": ["Against 15 barriers of small molecules on Ru, Rh, Ir and NiAl, derived from measurements (three are those of functionals that match molecular beams, one of them RPBE), the mean absolute error was 0.41 eV (46% of the mean size) in rev-vdW-DF2, 0.50 (55%) in r²SCAN+rVV10, 0.35 (39%) in optB88-vdW and 0.16 (18%) in RPBE. On average rev-vdW-DF2 put the 7 from the gas 0.56 eV (77%) too low, the 5 splittings on the surface 0.29 eV (31%) too low and the 3 recombinations 0.28 eV (22%) too high. In rev-vdW-DF2, 29 differences between them of over 0.2 eV (0.87 on average) were 58% off, and 86% had the right sign. So rev-vdW-DF2 missed our pass mark (0.2 eV and 25%, with differences under 50% off and 85% right in sign). RPBE met it. Trends between faces are barely tested. No measured case had a halogen, a precursor or a large ligand, or was on Mo or a silicide.", "A random 162 steps were searched again on PET-MAD alone, about three times as hard and from another seed. In rev-vdW-DF2 its top was over 0.1 eV lower (about 14% of a typical barrier) in 24, and that much higher in 11. Only 10 of the lower ones were converged saddles that lead to the products, and those were at most 0.5 eV lower.", "As a test of the program alone, VASP made r²SCAN+rVV10 single points on the same structures for 1099 steps of smaller fragments without spin. Its barriers differed from our DFT code's by a mean 0.004 eV (0.6% of their mean size), and by at most 0.03."], "outcome": "The top is a saddle that was converged on DFT's forces, with a negative curvature along its mode. DFT relaxations from its two sides gave the structures before and after it. Those could stop at 0.05 eV/Å, so either may be a shelf and no true minimum.", "top_above_the_reactants_eV": {"rev-vdW-DF2": 1.43, "r²SCAN+rVV10": 1.44, "optB88-vdW": 1.4, "RPBE": 1.17, "range": "0.27 eV, 20% of their mean size (0.04 eV without RPBE)"}, "reaction_energy_eV": {"rev-vdW-DF2": 0.38, "r²SCAN+rVV10": 0.27, "optB88-vdW": 0.31, "RPBE": 0.43, "range": "0.16 eV, 46% of their mean size (0.11 eV without RPBE)", "signs": "agree"}, "rates": {"about": "By transition-state theory, at kT/h over the highest in free energy of the top and the two sides, with no tunnelling, diffusion or count of equivalent paths. Where two fragments meet, a constant is per site, and is to be multiplied by both coverages. The adsorbate's atoms vibrate harmonically on a rigid slab, with imaginary modes and those under 50 cm⁻¹ raised to that, which understates the entropy of what is loosely bound.", "°C": [200, 300, 400], "forward": {"rev-vdW-DF2_zero_point_change_to_the_top_eV": -0.17, "rev-vdW-DF2_prefactor_over_the_top_at_300_°C_per_s": "2.9e+14", "log10_rate_constant_per_s": {"rev-vdW-DF2": [0.9, 3.4, 5.1], "r²SCAN+rVV10": [0.8, 3.3, 5.1], "optB88-vdW": [1.3, 3.7, 5.4], "RPBE": [3.8, 5.7, 7.1], "range": [3.0, 2.4, 2.0], "range_without_RPBE": [0.5, 0.4, 0.3]}}, "backward": {"rev-vdW-DF2_zero_point_change_to_the_top_eV": -0.04, "rev-vdW-DF2_prefactor_over_the_top_at_300_°C_per_s": "2.8e+14", "log10_rate_constant_per_s": {"rev-vdW-DF2": [3.5, 5.5, 6.9], "r²SCAN+rVV10": [2.2, 4.5, 6.0], "optB88-vdW": [3.1, 5.2, 6.6], "RPBE": [6.9, 8.3, 9.3], "range": [4.7, 3.8, 3.3], "range_without_RPBE": [1.3, 1.0, 0.9]}}}, "in_rev-vdW-DF2": {"apart": {"cyclo[CCH2CHCHCHCHCH2CH]*": "C to 1 Al and 1 Cu; C to 1 Cu; C to 1 Al (×2)", "cyclo[CCCH2CHCHCHCHCH2]*": "C to 1 Al and 1 Cu (×2); C to 1 Al (×2)", "H*": "H to 1 Al and 1 Cu"}, "along_the_path": {"before": {"eV_against_the_top_on_the_structures_mesh": -0.93, "parting_C2–H3_Å": 1.1, "bonded": "C to 1 Al and 1 Cu"}, "top": {"eV_against_the_top_on_the_structures_mesh": 0.0, "parting_C2–H3_Å": 1.57, "bonded": "C to 1 Al and 1 Cu (×2); H to 1 Al"}, "after": {"eV_against_the_top_on_the_structures_mesh": -0.99, "parting_C2–H3_Å": 3.92, "bonded": "C to 1 Al and 1 Cu (×2); H to 1 Al and 1 Cu"}}, "at_the_top": {"bonds_to_the_slab_Å": {"C1–Al(s)": [1.98], "C1–Cu(s)": [2.24], "C2–Al(s)": [2.15], "C2–Cu(s)": [2.21], "H3–Al(s)": [1.8]}, "own_bonds_Å": {"C1–C2": 1.39, "C2–C4": 1.52, "C4–C7": 1.51, "C7–C9": 1.36, "C9–C11": 1.46, "C11–C13": 1.35, "C1–C15": 1.53, "C13–C15": 1.5}, "bader_charge_e": -1.41, "bader_charges_e": {"C1": -0.72, "C2": -0.54, "C4": 0.03, "C7": -0.05, "C9": -0.04, "C11": -0.03, "C13": -0.03, "C15": 0.05}, "work_function_eV": {"clean": 4.6, "with_it": 4.17}, "d_band_centre_of_the_bonded_atoms_when_clean_eV": -3.3, "largest_move_of_a_slab_atom_Å": 0.27, "wavenumbers_cm-1": "1149i 56 64 83 113 130 209 230 270 283 325 388 491 519 563 677 687 756 771 813 831 865 915 923 960 970 1012 1025 1049 1158 1175 1229 1236 1253 1286 1328 1375 1385 1403 1419 1436 1599 1626 2861 2875 2918 2968 3018 3030 3041 3050", "structure_Å": "C1 0.00 0.00 1.37; C2 1.37 -0.18 1.22; H3 2.11 1.10 0.69; C4 2.29 -0.56 2.36; H5 3.34 -0.48 2.00; H6 2.23 0.22 3.14; C7 2.18 -1.91 3.03; H8 3.15 -2.24 3.43; C9 1.17 -2.79 3.25; H10 1.49 -3.71 3.74; C11 -0.25 -2.80 2.93; H12 -0.70 -3.80 2.91; C13 -1.09 -1.76 2.72; H14 -2.13 -1.98 2.49; C15 -0.67 -0.32 2.71; H16 -1.55 0.32 2.86; H17 0.03 -0.13 3.54; Cu(s) 0.36 -1.56 -0.19; Al(s) -1.02 0.80 -0.12; Al(s) 2.32 -0.02 -0.71"}}, "doubts": ["Some of these results are doubtful; see the notes after them."], "notes_on_the_results": {"doubts": ["cyclo[CCH2CHCHCHCHCH2CH]* moves an atom of the slab by 0.84 Å, so it doesn't simply lie on the face as that was cut."]}, "run_times": ["a search for a fragment's poses with the learned potential PET-MAD (89 atoms): 577 s on 16 vCPUs (AMD EPYC).", "a search for a step's saddles with the learned potential PET-MAD (89 atoms): 938 s on 16 vCPUs (AMD EPYC).", "rev-vdW-DF2 search for a saddle and its ends in our DFT code, with the learned potential PET-MAD choosing the steps, 2 runs (89 atoms): 731 to 976 s each on 16 vCPUs (AMD EPYC, Intel Xeon).", "rev-vdW-DF2 relaxation of a slab in our DFT code (72 atoms): 53 s on 16 vCPUs (Intel Xeon).", "rev-vdW-DF2 single point on a slab in our DFT code, with a search for lower electronic states, 3 runs (72 to 89 atoms): 18 to 673 s each on 16 vCPUs (AMD EPYC, Intel Xeon).", "r²SCAN+rVV10 single point on a slab in our DFT code, with a search for lower electronic states, 2 runs (72 to 89 atoms): 152 to 250 s each on 16 vCPUs (Intel Xeon).", "optB88-vdW single point on a slab in our DFT code, with a search for lower electronic states, 2 runs (72 to 89 atoms): 28 to 40 s each on 16 vCPUs (AMD EPYC).", "RPBE single point on a slab in our DFT code, with a search for lower electronic states, 2 runs (72 to 89 atoms): 21 to 155 s each on 16 vCPUs (AMD EPYC, Intel Xeon).", "searches for saddles and their ends with a learned potential, and not DFT (89 atoms): 20 s on one shared H100.", "rev-vdW-DF2 force constants of an adsorbate by finite differences in our DFT code, 3 runs (89 atoms): 420 to 534 s each on 16 vCPUs (AMD EPYC)."]}